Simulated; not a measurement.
{"material": "amorphous Ga₀.₆Er₀.₄O₁.₀₉N₀.₂₇ on 4H-SiC", "family": "amorphous insulators on GaN and silicon carbide", "design": {"channel": "4H-SiC", "host": "Ga", "guest": "Er", "share": 0.4, "nitrogen": 0.2}, "what": "one cell of amorphous Ga₀.₆Er₀.₄O₁.₀₉N₀.₂₇", "formula": "Er20Ga30N14O54", "method": "Quenched from the melt with the learned potential PET-MAD, which also gave the vibrations, and relaxed with its cell in r²SCAN (our DFT code). The gap with vibrations is from one snapshot, so its difference from the gap at rest is noisy. A gap is at Γ. It passes over one filled level for every 20 anions, and up to as many empty ones that are spread over fewer than ten atoms. The optical permittivity is from r²SCAN in VASP.", "check_against_measurements": {"summary": "Barriers for holes were compared with 18 photoemission values from three groups, mostly of simple oxides on GaN. A change of insulator within one group's values was 0.63 eV off, against 1.03 eV for predicting no change, but among the metal oxides alone it was hardly better than predicting no change. Barriers for electrons failed the same check (1.6 eV off, no better than no change), and oxynitrides, the interface's own dipole and the other properties are unchecked.", "properties": {"barrier for holes": {"bar": "missed, with an error in a change of 0.63 eV, where 0.5 was allowed and predicting no change gives 1.03", "least_change_taken_as_resolved": "0.65 eV"}}, "failed": {"barrier for electrons": "an error in a change of 1.63 eV, against a bar of 0.50 and 1.60 for predicting no change"}}, "known_limit": "Against 12 measured cases on GaN and SiC, ten of this method's conduction edges were within about 0.8 eV, as often high as low. MgO's was about 3 eV too low, and that of an oxide of Al and Ti 1.5 eV too high. So a change in the barrier for electrons between insulators was no better than predicting none. Where our DFT code holds a lanthanide's 4f shell in the core, it uses pslibrary's PAW files with an added f projector. That projector was set by agreement with VASP, so a repeat in VASP isn't wholly independent.", "caveats": ["The learned potential treated Er as Y. DFT has Er with its 4f shell in the core, so the edges leave out any 4f levels.", "By our own rule, a cell is partly crystallised if its cations' strongest Bragg peak is over half a perfect crystal's. Glassy ones have 0.15 to 0.4 of it, and some lie between.", "The hybrid's gaps of these glasses can miss those of real films by about 2 eV either way. Silica's is 9.9 eV against a measured 8.9 (Afanas'ev and Stesmans, 2000), and MgO's barriers on GaN are 2.3 eV for holes and 0.1 for electrons, against a measured 1.2 and 2.8 (Supardan and colleagues, 2019)."], "quench_ps": 13.8, "partly_crystallised": false, "density_g_cm3": 6.978, "optical_permittivity_zz": 4.093, "gap_ev": {"r2scan": 2.568, "hse06": 3.459, "dielectric_dependent_pbe0": 4.136, "dielectric_dependent_pbe0_with_vibrations": 4.047}, "cations": {"Er": {"anions_around": 6.3, "median_bond_angstrom": 2.295}, "Ga": {"anions_around": 4.233, "median_bond_angstrom": 1.9}}, "largest_force_left_ev_angstrom": 0.023, "structure_from_learned_potential": {"lattice_angstrom": [[11.7, 0.0, 0.0], [0.0, 11.7, 0.0], [0.0, 0.0, 11.7]], "sites_fractional": [["N", 0.6264, 0.231, 0.2205], ["O", 0.3772, 0.6245, 0.7467], ["N", 0.6568, 0.7334, 0.2366], ["O", 0.3534, 0.3376, 0.1308], ["O", 0.5397, 0.5895, 0.8918], ["O", 0.5875, 0.6525, 0.6133], ["O", 0.9519, 0.2761, 0.8597], ["Ga", 0.1432, 0.3262, 0.332], ["Ga", 0.3898, 0.2463, 0.7344], ["Ga", 0.6132, 0.3952, 0.2928], ["O", 0.7644, 0.7014, 0.7836], ["N", 0.9585, 0.4123, 0.6378], ["O", 0.6841, 0.8584, 0.9697], ["N", 0.6986, 0.5047, 0.3802], ["Ga", 0.8436, 0.35, 0.7437], ["O", 0.805, 0.4816, 0.8395], ["Ga", 0.6912, 0.5949, 0.8703], ["Er", 0.8843, 0.516, 0.0249], ["Ga", 0.094, 0.824, 0.6408], ["Ga", 0.1477, 0.1673, 0.0962], ["O", 0.3621, 0.1943, 0.5839], ["Ga", 0.2316, 0.0647, 0.3172], ["Ga", 0.013, 0.0911, 0.7156], ["Er", 0.8658, 0.8449, 0.8777], ["Ga", 0.7015, 0.2923, 0.9927], ["Ga", 0.9763, 0.9696, 0.1591], ["Er", 0.5696, 0.4877, 0.544], ["O", 0.9959, 0.1228, 0.0774], ["O", 0.9878, 0.3659, 0.3061], ["Er", 0.5888, 0.9659, 0.8495], ["Er", 0.1408, 0.3155, 0.8449], ["Er", 0.8713, 0.4414, 0.4648], ["O", 0.1964, 0.7154, 0.8604], ["O", 0.041, 0.8271, 0.492], ["Ga", 0.9502, 0.7058, 0.4525], ["Ga", 0.4738, 0.9387, 0.338], ["Er", 0.377, 0.7061, 0.9397], ["O", 0.8043, 0.2683, 0.4063], ["N", 0.1038, 0.9439, 0.2575], ["O", 0.6736, 0.1268, 0.5898], ["Ga", 0.2261, 0.4392, 0.092], ["N", 0.4753, 0.3827, 0.7204], ["Er", 0.718, 0.7778, 0.6231], ["N", 0.5306, 0.3182, 0.4321], ["N", 0.3376, 0.9539, 0.2668], ["Er", 0.2295, 0.5801, 0.4276], ["O", 0.194, 0.4619, 0.2564], ["O", 0.1464, 0.1893, 0.2535], ["O", 0.9439, 0.0375, 0.8476], ["Ga", 0.4318, 0.4916, 0.8282], ["Er", 0.989, 0.99, 0.4176], ["Er", 0.4326, 0.7416, 0.5955], ["Er", 0.731, 0.8954, 0.3188], ["O", 0.1631, 0.0647, 0.4612], ["N", 0.8623, 0.0278, 0.2628], ["O", 0.4806, 0.7511, 0.0918], ["O", 0.5462, 0.8804, 0.672], ["Ga", 0.1039, 0.3506, 0.6037], ["O", 0.5526, 0.3423, 0.9878], ["O", 0.8566, 0.7535, 0.3414], ["Er", 0.2637, 0.0022, 0.8378], ["Ga", 0.22, 0.6155, 0.7408], ["O", 0.0342, 0.5784, 0.3999], ["O", 0.7533, 0.941, 0.7453], ["O", 0.527, 0.0731, 0.0119], ["O", 0.1224, 0.9675, 0.7041], ["Ga", 0.2236, 0.8378, 0.2352], ["Er", 0.4995, 0.0436, 0.5939], ["O", 0.2665, 0.0747, 0.0439], ["O", 0.2544, 0.8051, 0.0753], ["O", 0.5467, 0.0549, 0.4119], ["O", 0.1439, 0.3122, 0.0322], ["O", 0.7808, 0.9125, 0.4998], ["Ga", 0.637, 0.0935, 0.1275], ["O", 0.1741, 0.4654, 0.7342], ["Er", 0.4798, 0.6686, 0.2876], ["O", 0.5805, 0.9642, 0.2048], ["Ga", 0.5138, 0.188, 0.3287], ["O", 0.9277, 0.0764, 0.5859], ["O", 0.9548, 0.6536, 0.9141], ["Ga", 0.613, 0.2892, 0.7367], ["O", 0.5254, 0.1473, 0.7585], ["O", 0.3541, 0.1869, 0.3437], ["O", 0.7287, 0.6218, 0.0214], ["Ga", 0.9038, 0.1512, 0.9473], ["O", 0.4143, 0.5844, 0.4641], ["Ga", 0.0304, 0.5163, 0.2462], ["O", 0.8852, 0.5646, 0.2051], ["N", 0.713, 0.3654, 0.6267], ["Er", 0.8476, 0.2236, 0.2305], ["O", 0.5026, 0.8134, 0.4246], ["Ga", 0.3583, 0.297, 0.4619], ["O", 0.7296, 0.2616, 0.8384], ["O", 0.0831, 0.5419, 0.0904], ["N", 0.124, 0.2043, 0.6775], ["N", 0.3399, 0.507, 0.9767], ["O", 0.7605, 0.1373, 0.0293], ["O", 0.3308, 0.9906, 0.6604], ["O", 0.5236, 0.4969, 0.206], ["Ga", 0.4608, 0.4463, 0.0737], ["Er", 0.9257, 0.598, 0.7332], ["Ga", 0.6868, 0.2585, 0.5065], ["Er", 0.4116, 0.9334, 0.0885], ["O", 0.2021, 0.7026, 0.6058], ["Er", 0.4021, 0.2139, 0.0038], ["O", 0.9711, 0.7812, 0.7229], ["N", 0.2096, 0.3708, 0.4751], ["Ga", 0.6459, 0.7477, 0.0791], ["O", 0.2785, 0.7042, 0.3003], ["O", 0.9687, 0.8653, 0.0404], ["Ga", 0.7628, 0.6271, 0.2869], ["Ga", 0.2236, 0.0969, 0.6008], ["Er", 0.0916, 0.7216, 0.0157], ["O", 0.8549, 0.6344, 0.557], ["N", 0.2955, 0.1962, 0.8484], ["Ga", 0.7857, 0.0225, 0.614], ["O", 0.4085, 0.8985, 0.895], ["O", 0.8136, 0.3503, 0.0831]]}, "structure_after_r2scan": {"lattice_angstrom": [[11.593, 0.358, 0.432], [0.358, 11.263, -0.293], [0.432, -0.293, 11.877]], "sites_fractional": [["N", 0.648, 0.2339, 0.2176], ["O", 0.3673, 0.618, 0.7529], ["N", 0.6315, 0.7712, 0.2546], ["O", 0.3511, 0.3239, 0.1129], ["O", 0.5414, 0.5852, 0.8783], ["O", 0.5825, 0.6525, 0.6142], ["O", 0.9682, 0.2411, 0.8503], ["Ga", 0.1477, 0.3311, 0.3243], ["Ga", 0.3798, 0.2269, 0.7233], ["Ga", 0.605, 0.3932, 0.2944], ["O", 0.7642, 0.7047, 0.7937], ["N", 0.9525, 0.408, 0.6207], ["O", 0.6932, 0.8745, 0.9823], ["N", 0.666, 0.522, 0.3822], ["Ga", 0.8261, 0.358, 0.7149], ["O", 0.8141, 0.476, 0.8418], ["Ga", 0.6935, 0.5979, 0.8806], ["Er", 0.8844, 0.5239, 0.0316], ["Ga", 0.0843, 0.8294, 0.6339], ["Ga", 0.154, 0.1778, 0.093], ["O", 0.3743, 0.1686, 0.5723], ["Ga", 0.2507, 0.0554, 0.3109], ["Ga", 0.0114, 0.1081, 0.7285], ["Er", 0.8688, 0.849, 0.8862], ["Ga", 0.7214, 0.2962, 0.9634], ["Ga", 0.9931, 0.9716, 0.1743], ["Er", 0.545, 0.4849, 0.5603], ["O", 0.0018, 0.1278, 0.0905], ["O", 0.9856, 0.3699, 0.3096], ["Er", 0.5883, 0.9624, 0.8506], ["Er", 0.1312, 0.3229, 0.8365], ["Er", 0.8524, 0.4494, 0.4672], ["O", 0.1995, 0.7688, 0.8593], ["O", 0.0246, 0.8403, 0.4944], ["Ga", 0.9369, 0.7178, 0.4554], ["Ga", 0.502, 0.9038, 0.3208], ["Er", 0.3821, 0.7112, 0.9443], ["O", 0.802, 0.2742, 0.4015], ["N", 0.1175, 0.9366, 0.2643], ["O", 0.6594, 0.1387, 0.5974], ["Ga", 0.2233, 0.443, 0.0849], ["N", 0.4655, 0.3655, 0.7176], ["Er", 0.7153, 0.7688, 0.637], ["N", 0.5302, 0.3088, 0.428], ["N", 0.3573, 0.9264, 0.2647], ["Er", 0.2215, 0.581, 0.438], ["O", 0.1872, 0.4639, 0.2463], ["O", 0.1619, 0.1853, 0.2486], ["O", 0.9754, 0.0117, 0.8564], ["Ga", 0.4307, 0.4849, 0.8314], ["Er", 0.0073, 0.0116, 0.4237], ["Er", 0.4203, 0.753, 0.616], ["Er", 0.7427, 0.926, 0.3375], ["O", 0.1786, 0.067, 0.4568], ["N", 0.8785, 0.0426, 0.2841], ["O", 0.4886, 0.7677, 0.0715], ["O", 0.5523, 0.8739, 0.6887], ["Ga", 0.0949, 0.329, 0.5791], ["O", 0.5638, 0.3374, 0.9801], ["O", 0.8397, 0.7571, 0.3498], ["Er", 0.2542, 0.9779, 0.8371], ["Ga", 0.2087, 0.6397, 0.7527], ["O", 0.035, 0.5923, 0.394], ["O", 0.7592, 0.9473, 0.7566], ["O", 0.5274, 0.0809, 0.0031], ["O", 0.1265, 0.9735, 0.6858], ["Ga", 0.2406, 0.8176, 0.2367], ["Er", 0.5112, 0.0109, 0.5802], ["O", 0.2723, 0.0735, 0.0317], ["O", 0.2536, 0.7838, 0.0802], ["O", 0.5744, 0.0295, 0.4034], ["O", 0.1358, 0.3212, 0.0241], ["O", 0.7579, 0.9162, 0.5187], ["Ga", 0.6425, 0.1087, 0.1011], ["O", 0.1251, 0.5093, 0.771], ["Er", 0.478, 0.6523, 0.3292], ["O", 0.5759, 0.0016, 0.1949], ["Ga", 0.537, 0.1597, 0.3141], ["O", 0.9225, 0.091, 0.6035], ["O", 0.9525, 0.6604, 0.9197], ["Ga", 0.6092, 0.2665, 0.7224], ["O", 0.5165, 0.1323, 0.7706], ["O", 0.3743, 0.1695, 0.3307], ["O", 0.7203, 0.625, 0.0324], ["Ga", 0.9249, 0.1346, 0.958], ["O", 0.4011, 0.5838, 0.4842], ["Ga", 0.0211, 0.5241, 0.2474], ["O", 0.8656, 0.5581, 0.2136], ["N", 0.7035, 0.377, 0.6144], ["Er", 0.8536, 0.2328, 0.2275], ["O", 0.4781, 0.8265, 0.4586], ["Ga", 0.3635, 0.2775, 0.4556], ["O", 0.7378, 0.2557, 0.8071], ["O", 0.0715, 0.5567, 0.0946], ["N", 0.1321, 0.2064, 0.6671], ["N", 0.3428, 0.5082, 0.9814], ["O", 0.7659, 0.13, 0.9976], ["O", 0.3406, 0.9607, 0.6578], ["O", 0.5085, 0.4932, 0.2108], ["Ga", 0.4596, 0.4382, 0.0771], ["Er", 0.9379, 0.5915, 0.7393], ["Ga", 0.6763, 0.2604, 0.4964], ["Er", 0.4159, 0.9495, 0.0853], ["O", 0.2009, 0.7031, 0.6066], ["Er", 0.4028, 0.2135, 0.9656], ["O", 0.9748, 0.7741, 0.7261], ["N", 0.2129, 0.3676, 0.4652], ["Ga", 0.6437, 0.7699, 0.0911], ["O", 0.2915, 0.6846, 0.3103], ["O", 0.9655, 0.8712, 0.0534], ["Ga", 0.7404, 0.6422, 0.2983], ["Ga", 0.2313, 0.0749, 0.5994], ["Er", 0.0916, 0.7288, 0.0136], ["O", 0.8556, 0.6353, 0.5617], ["N", 0.2764, 0.1851, 0.8364], ["Ga", 0.7835, 0.0297, 0.63], ["O", 0.4093, 0.8977, 0.895], ["O", 0.8277, 0.3449, 0.0592]]}, "run_times": ["r²SCAN and HSE06 on the channel's crystal in our DFT code (8 atoms): 8 s on 16 vCPUs (Intel Xeon).", "melt, quench and vibrations of the glass with PET-MAD, 6 runs (118 atoms): 2,318 to 2,436 s each on 4 vCPUs (AMD EPYC).", "r²SCAN relaxation of the glass in our DFT code, 6 runs (118 atoms): 229 to 570 s each on 16 vCPUs (AMD EPYC, Intel Xeon).", "levels of the glass in our DFT code, once with HSE06 and twice with dielectric-dependent PBE0, 6 runs (118 atoms): 442 to 750 s each on 16 vCPUs (AMD EPYC, Intel Xeon).", "melt and quench of the insulator on the channel with PET-MAD, 10 runs (285 atoms): 1,213 to 3,569 s each on 16 vCPUs (AMD EPYC).", "r²SCAN relaxation of the stack in our DFT code, 10 runs (381 atoms): 244 to 696 s each on 16 vCPUs (AMD EPYC, Intel Xeon)."]}